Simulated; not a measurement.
{"formula": "MnNbF6", "space_group": "P-1", "property": "relaxed structure and formation energy", "method": {"name": "r²SCAN+U (U = 1.7 eV on Mn)", "program": "dft", "known_error": "On oxides and halides with a U in our tests, it missed measured formation enthalpies by 0.03 eV per atom and volumes by 1% on average. Its competing phases and elements may have used any of our builds. Put on one zero, their energies agreed within 0.13 meV per atom in nine of ten, but about one magnetic run in fifty ended in another state."}, "notes": ["The hull is built from a list of measured and predicted phases of these elements, in the same method. Most of those were relaxed by a learned potential and then loosely by DFT, which in a few left the potential's cell as it was.", "The energies of the metals with a U, and of O₂, F₂ and Cl₂, each have a shift that is fitted to measured formation enthalpies.", "In our tests on fluorides of Cr and Co, the method favoured the metal's higher valence by about 0.2 eV per metal atom, which bears on the energy above the hull.", "A label such as F1 counts that element's sites, in the structure's order.", "The formation energy is relative to Mn's fitted energy, bcc Nb and F₂'s fitted energy.", "Its gap is called direct or indirect in the zone of the magnetic cell, which is twice as large as the crystal's primitive cell and folds its bands.", "r²SCAN+U can choose the wrong magnetic order, or give one to a crystal that really has none."], "caution": "Some of these results are doubtful; see the notes after them.", "structure": {"cell": {"a": 5.231, "b": 5.313, "c": 5.599, "alpha": 64.14, "beta": 64.56, "gamma": 62.1}, "sites": [["Mn", "1a", 0, 0, 0], ["Nb", "1h", 0.5, 0.5, 0.5], ["F", "2i", 0.1546, 0.3672, 0.7414], ["F", "2i", 0.2592, 0.8629, 0.2631], ["F", "2i", 0.3635, 0.7398, 0.7521]], "relaxed_in": "r²SCAN+U (U = 1.7 eV on Mn)", "before_relaxation": {"source": "a measured one from the Crystallography Open Database", "space_group": "R-3", "cell": {"a": 5.385, "c": 14.399}, "sites": [["Mn", "3a", 0, 0, 0], ["Nb", "3b", 0, 0, 0.5], ["F", "18f", 0.0132, 0.4049, 0.2476]]}}, "values": {"formation_energy_eV_per_atom": -3.157, "energy_above_hull_meV_per_atom": 0, "band_gap_eV": 0.8, "gap_is_direct": false, "least_direct_gap_eV": 0.86, "density_g_per_cm3": 3.66, "volume_Å3_per_atom": 14.83, "magnetic_order": "antiferromagnetic", "kind_of_order_is_decided_in_this_method": false, "net_moment_μB_per_formula_unit": 0.0, "dimensions_of_bonding": 3, "is_polar": false, "nearest_neighbours_Å": {"Nb–F": 1.96, "Mn–F": 2.1}, "neighbours": {"Mn": "6 F (4 at 2.10 and 2 at 2.14 Å) [MnF₆ octahedron]", "Nb": "6 F (2 at 1.96, 2 at 1.99 and 2 at 2.00 Å) [NbF₆ octahedron, angles 86 to 94°]", "F1": "1 Nb at 1.96 Å and 1 Mn at 2.14 Å (Nb–F–Mn 147°)", "F2": "1 Nb at 2.00 Å and 1 Mn at 2.10 Å (Nb–F–Mn 142°)", "F3": "1 Nb at 1.99 Å and 1 Mn at 2.10 Å (Nb–F–Mn 147°)"}, "shortest_distances_of_other_pairs_Å": {"Mn–Nb": 3.88}, "lowest_mixture_of_other_formulas": [{"formula": "NbF5", "space_group": "C2/m", "share_of_atoms": 0.45, "formation_energy_eV_per_atom": -3.356, "structure_is_from": "the Materials Project"}, {"formula": "MnF2", "space_group": "P4_2/mnm", "share_of_atoms": 0.375, "formation_energy_eV_per_atom": -2.953, "structure_is_from": "the Materials Project"}, {"formula": "Nb2F5", "space_group": "Im-3m", "share_of_atoms": 0.175, "formation_energy_eV_per_atom": -3.037, "structure_is_from": "the Materials Project"}], "energy_above_that_mixture_meV_per_atom": -7}, "measured": ["Measured at 4 K, in space group R-3: a = 5.385 Å and c = 14.399 Å (Bizot et al., Solid State Communications, 1986; COD 1507759). The relaxed volume is 1.5% smaller. The relaxed crystal is less symmetric than the measured one: its cell's shape differs by strains of up to 3.6%, and its atoms are displaced by up to 0.12 Å.", "Measured on MnNbF6 (R-3): volume 15.07 Å³/atom (4 K, diffraction)."], "notes_on_the_results": {"notes": ["DFT reaches this structure both by itself and after a learned potential has taken the relaxation's first steps. No distortion of lower symmetry was looked for, except any that an order of spins or orbitals brings, so the crystal may be unstable against one.", "The crystal's relaxation began in space group R-3 with 8 atoms in the primitive cell, and didn't keep that symmetry.", "Through its 6 F, Mn shares corners with 6 Nb. Through its 6 F, Nb shares corners with 6 Mn.", "Another structure of this formula, a measured one (COD 1507759) in space group R-3, is level with the crystal, and has nearly the same volume.", "The magnetic order is undecided, since the lowest states are too close to rank with confidence.", "The gap depends on the order: in r²SCAN+U and on the same k-points, another state, with a net moment of 4.0 μB per formula unit, has a gap that is 0.12 eV narrower.", "Occupations of the d shells' natural orbitals, out of 1 for each spin, with U = 1.7 eV on Mn: Mn, majority 1.00 × 3, 0.99 × 2 and minority 0.07, 0.06, 0.02 × 3.", "The crystal has moments on Nb, which has no U, and in our tests on such compounds the gap in r²SCAN+U was typically a third of HSE06's."]}, "run_times": {"relaxation_and_ground_state": ["r²SCAN+U single point, 10 runs (8 atoms, spin-polarised): from 9 s (4×4×4 k-mesh) to 28 s (400 k-points, light settings) on 4 vCPUs (AMD EPYC), summing to 2.9 min.", "r²SCAN+U single point, 3 runs (spin-polarised): from 10 s (8 atoms, 8×8×8 k-mesh, light settings) to 17 s (8 atoms, 800 k-points) on 16 vCPUs (AMD EPYC), summing to 39 s.", "r²SCAN+U search for the lowest filling of the orbitals, 2 runs (8 atoms, spin-polarised, light settings): 40 s (25 k-points) and 45 s (16 k-points) on 4 vCPUs (AMD EPYC).", "r²SCAN+U relaxation, 4 runs (8 atoms, spin-polarised): from 13 s (5×5×5 k-mesh, 3 steps) to 80 s (7×7×7 k-mesh, 14 steps) on 16 vCPUs, summing to 2.5 min.", "r²SCAN+U single point, 16 runs (spin-polarised): from 6 s (8 atoms, 196 k-points, light settings) to 72 s (32 atoms, 128 k-points, light settings) on 16 vCPUs (AMD EPYC), summing to 6.9 min.", "r²SCAN+U relaxation, 6 runs (spin-polarised): from 20 s (16 atoms, 80 k-points, 7 steps) to 6.7 min (32 atoms, 45 k-points, 16 steps) on 16 vCPUs, summing to 11 min.", "r²SCAN+U single point with band energies, 2 runs (16 atoms, 200 k-points, spin-polarised): 20 s (bands at 21 k-points) and 34 s (bands at 276 k-points) on 16 vCPUs (AMD EPYC).", "Together these used 6.1 vCPU-hours."]}}